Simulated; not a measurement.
{"formula": "Zr6Ru5Cu", "space_group": "Immm", "property": "plasma frequency and Fermi velocity", "method": {"name": "r²SCAN", "program": "The DFT code and BoltzTraP2 26.3.1", "known_error": "In our tests on 28 metals, its plasma frequencies missed the measured ones by 13% in the median and were mostly too high, most of all in the magnets Fe and FeSn, at 1.7 and 2.6 times the measured."}, "notes": ["BoltzTraP2 interpolated the bands from 9786 irreducible k-points. The sums over the Fermi surface are at 300 K, without spin–orbit coupling. The plasma frequency is Drude's, unscreened. All electrons are taken to have one mean free path λ, which isn't calculated. Correlations that make electrons heavier are left out."], "caution": "Some of these results are doubtful; see the notes after them.", "structure": {"cell": {"a": 4.616, "b": 6.497, "c": 13.871}, "sites": [["Zr", "4g", 0, 0.2495, 0], ["Zr", "8l", 0, 0.2496, 0.333], ["Ru", "2b", 0, 0.5, 0.5], ["Ru", "4i", 0, 0, 0.1666], ["Ru", "4j", 0.5, 0, 0.3332], ["Cu", "2c", 0.5, 0.5, 0]], "relaxed_in": "r²SCAN", "starting_structure": "a calculated one from the Alexandria database"}, "values": {"plasma_frequency_eV": 3.34, "rms_fermi_velocity_1e5_m_per_s": 4.4, "resistivity_times_mean_free_path_1e-16_ohm_m2": 21.3, "lowest_plasma_frequency_eV": 3.05, "highest_plasma_frequency_eV": 3.62, "resistivity_times_mean_free_path_along_best_axis_1e-16_ohm_m2": 16.7, "resistivity_times_mean_free_path_along_worst_axis_1e-16_ohm_m2": 27.5}, "ground_state": {"method": "r²SCAN", "program": "dft", "energy_above_hull_meV_per_atom": 22, "magnetic_order": "none"}, "notes_on_the_results": {"notes": ["The plasma frequency is 3.62 eV along a, 3.34 along b and 3.05 along c, with a root mean square of 3.34. On their own k-mesh, these sums have 0.38 states per eV and atom at the Fermi level.", "The resistivity times λ is 16.7 × 10⁻¹⁶ Ω m² along a, 22.5 along b and 27.5 along c, with a harmonic mean of 21.3.", "These figures aren't quite converged: between the two densest k-meshes that were used, the lowest, the middle and the highest plasma frequency differ by 0.09, 0.12 and 0.11 eV, and their root mean square by 3%."]}, "run_times": {"this_property": ["r²SCAN single point with band energies, 24 runs (12 atoms, 240 k-points): from 10 s (bands at 66 k-points) to 39 s (bands at 978 k-points) on 16 vCPUs, summing to 11 min.", "BoltzTraP2, band interpolation and Boltzmann transport, 4 runs (12 atoms, 7 bands): from 3 s (66 irreducible k-points) to 9 s (1,178 irreducible k-points) on 4 vCPUs (Intel Xeon), summing to 20 s.", "BoltzTraP2, band interpolation and Boltzmann transport, 2 runs (12 atoms, 7 bands): 32 s (3,306 irreducible k-points) and 6.0 min (9,786 irreducible k-points) on 32 vCPUs.", "Together these used 6.6 vCPU-hours."]}}